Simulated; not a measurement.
{"series": "the step H in the N vacancy → the vacancy + H on a nearby anion, in a cell of charge +2, at the N vacancy of amorphous Si₃N₄ in a stack of Si₃N₄ on the polar faces of Al₀.₂₅Ga₀.₇₅N, by its depth at interface 2, the N face, (000-1), of Al₀.₂₅Ga₀.₇₅N under Si₃N₄", "what_changes": "its depth, and with it the local bonds and strain, which differ from site to site", "about": "These values are gathered from the members' own records, and the series may have further members that aren't given here. A pair of members is compared in the methods that have both. The methods disagree on it if two put it in opposite orders, each by more than any stated margin, and it's otherwise too close to tell if one is within that margin. Signs are counted likewise. A percentage is null where the mean size is within the margin. Agreement between methods doesn't show that they're right.", "quantities": [{"quantity": "the barrier from the start, in eV", "methods_and_checks": ["Plane-wave PAW DFT, with waves that fade out about a cutoff of 510 eV and end at 561, the one k-point (¼, ¼, ¼) and 0.01 eV of Gaussian smearing. A learned potential proposed each route, and r²SCAN and HSE06 each relaxed its ends and its elastic band, unless a member's note says otherwise. The other hybrids are single points on HSE06's path, and the other functionals on r²SCAN's. Each member has its own lowest route, so the partner atoms can differ, as well as what the series changes. A route has a start and an end. Each is this route's own local minimum, with the reactants or the products side by side, and their lowest form can lie well under it. Against 10 measured activation energies of H₂'s reaction with dangling bonds and of the H's loss, with zero-point terms, HSE06 was 0.35 eV off on average (16% of their size). That missed our marks, but beat predicting no change between like cases. The others' mean misses were: HISS 0.36 eV (17%), r²SCAN 0.39 eV (18%). At the Si and Ge of a channel, its barriers counted from H₂ in the gas were on average 0.33 eV too low (21%), and its energies to free an H atom 0.48 eV too high (18%). Some of the measured barriers count from H₂ dissolved in the oxide, which could move that first error by 0.1 eV (6%) either way. Those are all in Si, SiGe, SiC or SiO₂, and no other material's, passivant's or step's energy was checked."], "members": [{"member": "at a depth of 1.4 Å (N274, which was bonded to three Si)", "HSE06": 1.19, "HISS": 1.49, "r²SCAN": 1.14}, {"member": "at a depth of 1.8 Å (N248, which was bonded to three Si)", "note": "The two paths differ in whether Si219–N246 changes, so some of the functionals' spread may come from that.", "HSE06": 3.13, "HISS": 3.3, "r²SCAN": 3.06}, {"member": "at a depth of 5.3 Å (N245, which was bonded to three Si)", "note": "In r²SCAN another route's end, with the products placed otherwise, lies 0.18 eV under this one's, so the barrier from there is that much higher."}]}, {"quantity": "the reverse barrier, in eV", "methods_and_checks": ["Plane-wave PAW DFT, with waves that fade out about a cutoff of 510 eV and end at 561, the one k-point (¼, ¼, ¼) and 0.01 eV of Gaussian smearing. A learned potential proposed each route, and r²SCAN and HSE06 each relaxed its ends and its elastic band, unless a member's note says otherwise. The other hybrids are single points on HSE06's path, and the other functionals on r²SCAN's. Each member has its own lowest route, so the partner atoms can differ, as well as what the series changes. A route has a start and an end. Each is this route's own local minimum, with the reactants or the products side by side, and their lowest form can lie well under it. Against 10 measured activation energies of H₂'s reaction with dangling bonds and of the H's loss, with zero-point terms, HSE06 was 0.35 eV off on average (16% of their size). That missed our marks, but beat predicting no change between like cases. The others' mean misses were: HISS 0.36 eV (17%), r²SCAN 0.39 eV (18%). At the Si and Ge of a channel, its barriers counted from H₂ in the gas were on average 0.33 eV too low (21%), and its energies to free an H atom 0.48 eV too high (18%). Some of the measured barriers count from H₂ dissolved in the oxide, which could move that first error by 0.1 eV (6%) either way. Those are all in Si, SiGe, SiC or SiO₂, and no other material's, passivant's or step's energy was checked."], "members": [{"member": "at a depth of 1.4 Å (N274, which was bonded to three Si)", "HSE06": 2.58, "HISS": 2.85, "r²SCAN": 2.4}, {"member": "at a depth of 1.8 Å (N248, which was bonded to three Si)", "note": "The two paths differ in whether Si219–N246 changes, so some of the functionals' spread may come from that.", "HSE06": 1.35, "HISS": 1.42, "r²SCAN": 1.21}, {"member": "at a depth of 5.3 Å (N245, which was bonded to three Si)", "note": "In r²SCAN another route's end, with the products placed otherwise, lies 0.18 eV under this one's, so the barrier from there is that much higher.", "HSE06": 1.39, "HISS": 1.48, "r²SCAN": 1.28}], "agreement": {"margin": 0.05, "all methods": {"on_each_member's_sign": {"agree": 3, "disagree": 0}, "on_each_pair's_order": {"agree": 2, "disagree": 0, "too_close_to_tell": 1}}, "HISS against HSE06": {"on_each_member's_sign": {"agree": 3, "disagree": 0}, "on_each_pair's_order": {"agree": 2, "disagree": 0, "too_close_to_tell": 1}, "mean_difference": 0.143, "mean_absolute_difference_as_percent_of_the_mean_size": 8.1, "mean_absolute_difference_in_changes_between_members_as_percent_of_their_mean_size": 16.3}, "r²SCAN against HSE06": {"on_each_member's_sign": {"agree": 3, "disagree": 0}, "on_each_pair's_order": {"agree": 2, "disagree": 0, "too_close_to_tell": 1}, "mean_difference": -0.143, "mean_absolute_difference_as_percent_of_the_mean_size": 8.1, "mean_absolute_difference_in_changes_between_members_as_percent_of_their_mean_size": 5.7}}}, {"quantity": "the reaction energy, in eV", "methods_and_checks": ["Plane-wave PAW DFT, with waves that fade out about a cutoff of 510 eV and end at 561, the one k-point (¼, ¼, ¼) and 0.01 eV of Gaussian smearing. A learned potential proposed each route, and r²SCAN and HSE06 each relaxed its ends and its elastic band, unless a member's note says otherwise. The other hybrids are single points on HSE06's path, and the other functionals on r²SCAN's. Each member has its own lowest route, so the partner atoms can differ, as well as what the series changes. A route has a start and an end. Each is this route's own local minimum, with the reactants or the products side by side, and their lowest form can lie well under it. Against 10 measured activation energies of H₂'s reaction with dangling bonds and of the H's loss, with zero-point terms, HSE06 was 0.35 eV off on average (16% of their size). That missed our marks, but beat predicting no change between like cases. The others' mean misses were: HISS 0.36 eV (17%), r²SCAN 0.39 eV (18%). At the Si and Ge of a channel, its barriers counted from H₂ in the gas were on average 0.33 eV too low (21%), and its energies to free an H atom 0.48 eV too high (18%). Some of the measured barriers count from H₂ dissolved in the oxide, which could move that first error by 0.1 eV (6%) either way. Those are all in Si, SiGe, SiC or SiO₂, and no other material's, passivant's or step's energy was checked."], "members": [{"member": "at a depth of 1.4 Å (N274, which was bonded to three Si)", "HSE06": -1.39, "HISS": -1.36, "r²SCAN": -1.26}, {"member": "at a depth of 1.8 Å (N248, which was bonded to three Si)", "note": "The two paths differ in whether Si219–N246 changes, so some of the functionals' spread may come from that.", "HISS": 1.88, "r²SCAN": 1.86}, {"member": "at a depth of 2.3 Å (N256, which was bonded to three Si)", "HSE06": 2.15, "HISS": 2.37}, {"member": "at a depth of 5.3 Å (N245, which was bonded to three Si)", "note": "In r²SCAN another route's end, with the products placed otherwise, lies 0.18 eV under this one's, so the barrier from there is that much higher.", "HSE06": 0.39, "HISS": 0.37, "r²SCAN": 0.55}]}]}